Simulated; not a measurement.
{"formula": "C4H10N4O6", "space_group": "P2_1/c", "property": "band gap", "method": {"name": "HSE06, without phonons or spin–orbit coupling, but for the values that name the coupling", "program": "dft", "known_error": "In our tests on crystals of molecules or rare-gas atoms, HSE06's gap was 2 to 4.6 eV narrower than our G₀W₀'s and 3.8 narrower than one measured band gap, though 0.3 above one edge of absorption."}, "notes": ["Coordinates of k are in the reciprocal axes of the conventional cell."], "structure": {"cell": {"a": 4.958, "b": 12.353, "c": 6.581, "beta": 94.47}, "sites": [["C", "4e", 0.1265, 0.0279, 0.0505], ["C", "4e", 0.2245, 0.6309, 0.1265], ["H", "4e", 0.0615, 0.2286, 0.5153], ["H", "4e", 0.1113, 0.0879, 0.5504], ["H", "4e", 0.3197, 0.7085, 0.6711], ["H", "4e", 0.4571, 0.4986, 0.7268], ["H", "4e", 0.4596, 0.197, 0.2057], ["O", "4e", 0.1646, 0.1249, 0.031], ["O", "4e", 0.2862, 0.5384, 0.655], ["O", "4e", 0.2921, 0.5337, 0.1692], ["N", "4e", -0.0051, 0.6512, 0.0142], ["N", "4e", 0.3806, 0.714, 0.1941]], "relaxed_in": "r²SCAN+rVV10", "starting_structure": "a measured one from the Crystallography Open Database"}, "values": {"band_gap_eV": 4.91, "gap_type": "direct", "valence_top_at": "zone-boundary point k = (0.5, 0, 0)", "conduction_bottom_at": "zone-boundary point k = (0.5, 0, 0)", "least_direct_gap_eV": 4.91, "band_gap_with_spin_orbit_eV": 4.91}, "ground_state": {"method": "r²SCAN+rVV10", "program": "dft", "energy_above_hull_meV_per_atom": 50, "band_gap_eV": 3.73, "magnetic_order": "none"}, "notes_on_the_results": {"notes": ["Spin–orbit coupling doesn't change the gap in r²SCAN on this structure, and so is taken not to change HSE06's.", "The remaining notes are on the crystal's structure and ground state.", "Its volume ends 6% smaller than in the measured structure from which it began. The calculation leaves out thermal and zero-point expansion."]}, "run_times": {"this_property": ["HSE06 single point with band energies (48 atoms, 16 k-points, bands at 4 k-points): 23 s on 16 vCPUs (AMD EPYC).", "r²SCAN single point (48 atoms, 24 k-points): 8 s on 4 vCPUs (AMD EPYC).", "r²SCAN single point (48 atoms, 96 k-points): 14 s on 16 vCPUs (AMD EPYC).", "r²SCAN single point with band energies, 3 runs (48 atoms, 24 k-points): from 6 s (bands at 8 k-points) to 14 s (bands at 84 k-points) on 16 vCPUs (AMD EPYC), summing to 29 s.", "r²SCAN+SOC single point with band energies (48 atoms, 24 k-points, with a search for the band edges over many further k-points): 28 s on 16 vCPUs (AMD EPYC).", "Together these used 26 vCPU-minutes.", "Of these, the runs added for a study of the band edges with spin–orbit coupling (methods run: r²SCAN, r²SCAN+SOC) used 19 vCPU-minutes.", "A calculation may also rest on runs that weren't added for it."]}}